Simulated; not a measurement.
{"formula": "V5Ru4Rh", "space_group": "P4/mmm", "property": "magnetocrystalline anisotropy and orbital moments", "method": {"name": "r²SCAN with spin–orbit coupling, in the projected form, by second variation, summed by tetrahedra", "program": "dft", "known_error": "On 20 ferromagnetic metals in our tests, given their measured structures and orders, it had the measured easy direction for 16 and the anisotropy constant within a factor of two for 10, but another order can reverse its sign. r²SCAN has no unique form for spins that can tilt. On 60 random magnets with small cells, in the DFT code but with smearing, older PAW data and coarser k-meshes, the spin–orbit part in its multicollinear form, which we trust less, differed from the projected form's by a median of 21%, and had the other sign for 6. In the projected form, second variation came within 10% of self-consistent runs for 56 of the 58 of those that had both."}, "notes": ["The anisotropy is for 0 K, and includes the dipolar energy. We haven't tested the orbital moments against measurements.", "An element's sites are numbered as they come in the structure.", "The remaining notes are on the crystal's structure and ground state.", "r²SCAN can give a metal moments that are too large, or that the real one lacks, and can choose the wrong order."], "structure": {"cell": {"a": 3.006, "c": 14.991}, "sites": [["V", "1a", 0, 0, 0], ["V", "2g", 0, 0, 0.1986], ["V", "2g", 0, 0, 0.3971], ["Ru", "2h", 0.5, 0.5, 0.1001], ["Ru", "2h", 0.5, 0.5, 0.2987], ["Rh", "1d", 0.5, 0.5, 0.5]], "relaxed_in": "r²SCAN", "starting_structure": "a calculated one from the Alexandria database"}, "values": {"anisotropy_constant_MJ_per_m3": -0.076, "anisotropy_energy_meV_per_magnetic_atom": -0.013, "easy_plane_at_right_angles_to": "c", "direction_is_clear_of_the_k_point_error": true, "field_that_turns_it_out_of_the_plane_T": 0.43, "spin_magnetisation_T": 0.44, "orbital_moments_μB": {"spins along c": {"V1": -0.006, "V2": -0.009, "V3": -0.005, "Ru1": 0.016, "Ru2": 0.017, "Rh": 0.007}, "spins along a": {"V1": -0.008, "V2": -0.006, "V3": -0.003, "Ru1": 0.016, "Ru2": 0.019, "Rh": 0.0}}}, "ground_state": {"method": "r²SCAN", "program": "dft", "energy_above_hull_meV_per_atom": 45, "magnetic_order": "ferromagnetic"}, "notes_on_the_results": {"notes": ["Spin–orbit coupling is added to the collinear state by second variation. In r²SCAN the spin moments within atomic spheres are V1 0.99, V2 0.89, V3 1.21, Ru1 −0.24, Ru2 −0.25, Rh 0.40 μB. The magnetic atoms are taken to be those of V1, V2 and V3.", "The spins lie in the plane at right angles to c. Along c they cost 0.0128 meV per magnetic atom more, so K = −0.076 MJ/m³, to within about 0.016 from the k-points and how they are summed.", "In meV per magnetic atom, the energy along a less that along c is made of −0.0140 from spin–orbit coupling in second variation with smearing, +0.0027 from removing the smearing and −0.0014 from the dipolar fields between the atoms (without a sample's shape). Half the change in each element's spin–orbit energy is V +0.0117, Ru +0.0074, Rh −0.0321. That splits what two elements cause together equally between them, and would add up to the first part if second order were exact.", "Orbital moments are means over a site's atoms, projected on orthogonalised (Löwdin) atomic orbitals, in second variation, and positive where parallel to the atom's spin.", "As a magnet it has no easy axis, and so no magnetic hardness.", "The dipolar part is summed over the spin density of the run without spin–orbit coupling. It leaves out each atom's field on itself, taking an atom to be all the points that lie nearest to it.", "In its projected form, r²SCAN sees the spin density only along the direction that is being tested, so a tilt of the spins away from that direction has no exchange field.", "The finest k-mesh has 7,776 points. The directions' energies are summed on it by tetrahedra, which have no smearing but converge more slowly with the k-mesh. The density, the spin and orbital moments and the elements' shares have a Gaussian smearing of 0.1 eV. The PAW data and the cutoff, of 495 eV, are the defaults of the DFT code."]}, "run_times": {"this_property": ["r²SCAN single point (10 atoms, 288 k-points, spin-polarised): 37 s on 4 vCPUs (Intel Xeon).", "NumPy and SciPy, dipolar sum over the spin density: 8 s on 4 vCPUs (Intel Xeon).", "r²SCAN single point with force-theorem magnetic anisotropy, continued from the converged state, 2 runs (10 atoms, 288 k-points, spin-polarised): 4.6 min (2,304-point k-mesh for the non-self-consistent bands) and 7.9 min (7,776-point k-mesh for the non-self-consistent bands) on 4 vCPUs (Intel Xeon).", "Together these used 53 vCPU-minutes."]}}